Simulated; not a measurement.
{"formula": "Y4InCBi", "space_group": "Cmcm", "property": "electric field gradients and quadrupole couplings", "method": {"name": "r²SCAN", "program": "dft", "known_error": "In our tests on 74 crystals, 83 quadrupole couplings of various elements lay typically 10% from the measured ones, and within 25% four times in five, though small ones can be far off."}, "notes": ["The gradients are for atoms at rest. Vzz is the tensor's principal value of largest size. A coupling is the size of eQVzz/h, for the isotope's tabulated quadrupole moment Q (Stone, IAEA, INDC(NDS)-0833, 2021, and for Bi arXiv:2503.19488). A site's number counts its element's sites in the structure's order. The gradients are calculated with harder PAW data than usual, which can change the gradients at elements other than Bi by about a tenth.", "Spin–orbit coupling is left out, which can move the gradients at and beside In and Bi. In our tests it moved some heavy elements' by next to nothing, and Bi's in Bi₂Se₃ by over half."], "caution": "Some of these results are doubtful; see the notes after them.", "structure": {"cell": {"a": 6.814, "b": 16.021, "c": 6.815}, "sites": [["Y", "4c", 0, 0.0888, 0.25], ["Y", "4c", 0, 0.4055, 0.25], ["Y", "8d", 0.25, 0.25, 0], ["In", "4c", 0, 0.8888, 0.25], ["C", "4c", 0, 0.2513, 0.25], ["Bi", "4c", 0, 0.6069, 0.25]], "relaxed_in": "r²SCAN", "starting_structure": "a calculated one from the Alexandria database"}, "values": {"sites": {"Y1": {"Vzz_1e21_V_per_m2": -10.5, "asymmetry": 0.6}, "Y2": {"Vzz_1e21_V_per_m2": -9.91, "asymmetry": 0.68}, "Y3": {"Vzz_1e21_V_per_m2": -23.1, "asymmetry": 0.33}, "In": {"Vzz_1e21_V_per_m2": -4.34, "asymmetry": 0.02, "isotope": "115In", "quadrupole_coupling_size_MHz": 81.0, "highest_NQR_line_MHz": 13.5}, "C": {"Vzz_1e21_V_per_m2": 0.95, "asymmetry": 0.1}, "Bi": {"Vzz_1e21_V_per_m2": -17.7, "asymmetry": 0.08, "Vzz_axis": "along b (towards a neighbouring Y)", "isotope": "209Bi", "quadrupole_coupling_size_MHz": 181, "highest_NQR_line_MHz": 30.1}}}, "ground_state": {"method": "r²SCAN", "program": "dft", "energy_above_hull_meV_per_atom": 59, "magnetic_order": "none"}, "notes_on_the_results": {"notes": ["By Löwdin's projections, Bi's p orbital along the axis of Vzz holds 1.34 electrons, and the two across it 1.29 each on average. These counts move charge from anions to cations, so they compare only between sites with like neighbours, and to about 0.03 electron. In our tests an imbalance of under 0.2 electron followed the gradient poorly.", "At Y1, Y2, Y3, In and C, a coarser mesh of k-points may change the gradient by up to a quarter, or by 0.04 × 10²¹ V/m² where it is small."]}, "run_times": {"this_property": ["r²SCAN single point with electric field gradients, 2 runs (14 atoms, 800 eV cutoff): 30 s (270 k-points) and 39 s (480 k-points) on 16 vCPUs (AMD EPYC).", "r²SCAN single point (14 atoms, 270 k-points): 18 s on 16 vCPUs (AMD EPYC).", "Together these used 23 vCPU-minutes."]}}